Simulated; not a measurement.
{"subject": "Segregation of Cu in place of Sc to the coincidence interface of Al3Sc(111) with Si-terminated 3C-SiC(111)", "series": ["Guests in place of Sc at the coincidence interface of Al3Sc(111) with Si-terminated 3C-SiC(111), in which the guest changes", "Cu in place of Sc at the interfaces of Al3Sc (L12), in which the other material or the faces that meet changes"], "method": "Plane-wave PAW r²SCAN, at a cutoff of 450 eV, with no spin–orbit coupling, zero-point energy or entropy. The periodic cell has 200 sites and one guest for every 1.16 nm² of the interface, 11.6 Å from its images. Its size is fixed, and its second interface, whose atoms are held, is 14.0 Å away across the Al3Sc. The learned potential PET-MAD proposed forms at the interface from 32 starts. r²SCAN relaxed 4 of those forms, mostly the likeliest to be lowest. The perfect crystal, in a cell of 108 sites, was searched likewise. Throughout, the perfect crystal included, the guest replaces one Sc atom. It may prefer another sort of site, which isn't compared here. A guest beside a vacancy wasn't tried, and a large one may lie lower there. Nor was it tried on the sites of the SiC or inside that, where it may lie lower. Relaxations ran to 0.015 eV/Å, looser than the program's default, on 4 k-points with a Gaussian smearing of 0.25 eV. Each energy is a single point on 20 k-points, at a smearing of 0.15 eV, with a search for lower electronic states, extrapolated to no smearing. In those the program solves a few k-points and interpolates to the rest, which isn't its default, and the search's trials take a coarser mesh. The other cells' meshes are about as dense. The other methods are such single points on r²SCAN's lowest structures, scaled to their own volume of Al3Sc: PBEsol (390 eV, lengths × 0.9961) and RPBE (390 eV, lengths × 1.0128). Neighbours are an element's atoms up to 1.25 times as far as its nearest. A segregation energy is a form's energy less that of the guest's lowest form in the perfect crystal, so a negative one means that the interface binds it. Whether the guest would dissolve or precipitate isn't tested.", "known_errors": "In our tests on 6 cases at interfaces, twice the area moved the lowest segregation energy by 0.04 eV on average (8% of the mean size, and at most 0.11 eV), and the change in the work of separation by 0.07 eV on average (8% of the mean size, and at most 0.18 eV). Harder searches on other potentials found a form over 0.05 eV lower, in the bulk or at the interface, in none of 20 random cases, and on the faces in 4 of 20. None of those tests had a compound wire or SiO2. ", "lab_check": "Too few measurements could be compared to pass or fail our segregation energies at interfaces. Against the only one, a loosely measured enthalpy at Al's interface with Al₂O₃, r²SCAN bound the guest too weakly, by 57% of the measured size.", "clean_interface": {"method": "r²SCAN", "surface_cells_of_wire_and_partner": [4, 13], "angle_between_their_shortest_lattice_vectors_deg": 13.9, "wire_strain_percent": 0, "partner_principal_strains_percent": [4.1, 4.1], "wire_thickness_A": 14.0, "partner_thickness_A": 10.4, "wire_atoms_in_a_full_layer": 16, "wire_atoms_added_at_the_interface": 0, "wires_outer_layers": [{"atoms": 16, "spacing_from_the_partners_first_layer_A": 2.46}], "pairs_across_the_interface": {"Al-C": {"shortest_A": 3.12}, "Al-Si": {"shortest_A": 2.53, "within_2.78_A": {"pairs_per_nm2": 7.8, "mean_A": 2.61}}, "Sc-C": {"shortest_A": 3.06}, "Sc-Si": {"shortest_A": 2.69, "within_3.37_A": {"pairs_per_nm2": 6.1, "mean_A": 2.88}}}, "work_of_separation_J_m2": 2.43, "work_of_parting_one_layer_within_the_wire_J_m2": 2.27, "found_by": "learned potentials' searches over translations and the number of the wire's formula units, with the lowest forms relaxed in r²SCAN. The orientation and termination were chosen, and the interface was kept sharp."}, "in_the_perfect_crystal": [{"form": "in place of Sc", "r²SCAN": {"site_without_the_guest": {"neighbours": "12 Al at a mean 2.89 Å", "Voronoi_volume_A3": 17.1}, "guest_off_that_site_A": 0.48, "guest_to_neighbours_A": {"Al": [2.56, 2.56, 2.56, 2.57, 2.83, 2.83, 2.85, 2.86, 3.16, 3.16, 3.16, 3.18]}, "guest_Voronoi_volume_A3": 15.9, "largest_move_of_the_host_A": 0.09, "guest_Bader_charge_e": -0.92, "guest_Hirshfeld_moment_muB": 0.0}, "PBEsol": {"guest_Hirshfeld_moment_muB": 0.0}, "RPBE": {"guest_Hirshfeld_moment_muB": 0.0}}], "at_the_interface": [{"form": "in place of Sc, 1.5 Å from the plane (the tightest site)", "such_places_per_nm2": 0.86, "r²SCAN": {"site_without_the_guest": {"neighbours": "1 Si at a mean 2.69 Å and 9 Al at a mean 2.83 Å", "Voronoi_volume_A3": 17.0}, "guest_to_neighbours_A": {"Si": [2.42], "Al": [2.71, 2.71, 2.73, 2.8, 2.81, 2.81, 2.86, 2.87, 2.88]}, "guest_Voronoi_volume_A3": 15.9, "largest_move_of_the_host_A": 0.17, "guest_Bader_charge_e": -0.6, "guest_Hirshfeld_moment_muB": 0.0, "segregation_energy_eV": -1.53}, "PBEsol": {"guest_Hirshfeld_moment_muB": 0.0}, "RPBE": {"guest_Hirshfeld_moment_muB": 0.0}}, {"form": "in place of Sc, 1.7 Å from the plane (the roomiest site)", "such_places_per_nm2": 2.59, "r²SCAN": {"site_without_the_guest": {"neighbours": "9 Al at a mean 2.91 Å, 3 Si at a mean 3.14 Å and 1 C at a mean 3.06 Å", "Voronoi_volume_A3": 17.9}, "guest_off_that_site_A": 0.92, "guest_to_neighbours_A": {"Al": [2.44, 2.46, 2.47, 2.5, 2.65, 2.67, 2.83], "Si": [3.3, 3.48, 3.64]}, "guest_Voronoi_volume_A3": 16.2, "largest_move_of_the_host_A": 0.29, "guest_Bader_charge_e": -1.73, "guest_Hirshfeld_moment_muB": 0.0, "segregation_energy_eV": -0.7}}, {"form": "in place of Sc, 3.6 Å from the plane", "such_places_per_nm2": 2.59, "r²SCAN": {"site_without_the_guest": {"neighbours": "12 Al at a mean 2.90 Å", "Voronoi_volume_A3": 17.3}, "guest_off_that_site_A": 0.56, "guest_to_neighbours_A": {"Al": [2.5, 2.51, 2.59, 2.62, 2.77, 2.79, 2.93, 2.97, 3.1], "Sc": [3.4, 4.03, 4.08, 4.18]}, "guest_Voronoi_volume_A3": 16.0, "largest_move_of_the_host_A": 0.16, "guest_Bader_charge_e": -0.99, "guest_Hirshfeld_moment_muB": 0.0, "segregation_energy_eV": -0.14}}, {"form": "in place of Sc, 3.6 Å from the plane", "such_places_per_nm2": 0.86, "r²SCAN": {"site_without_the_guest": {"neighbours": "12 Al at a mean 2.90 Å", "Voronoi_volume_A3": 17.2}, "guest_off_that_site_A": 0.57, "guest_to_neighbours_A": {"Al": [2.51, 2.52, 2.52, 2.79, 2.81, 2.81, 2.87, 2.88, 2.9]}, "guest_Voronoi_volume_A3": 16.0, "largest_move_of_the_host_A": 0.12, "guest_Bader_charge_e": -1.06, "guest_Hirshfeld_moment_muB": 0.0, "segregation_energy_eV": -0.08}}], "lowest_form": {"segregation_energy_eV": {"r²SCAN": -1.53, "PBEsol": -1.44, "RPBE": -1.23}, "agreement": "The methods agree on the sign. In r²SCAN, PBEsol and RPBE the interface binds the guest. They span 0.30 eV, or 20% of the largest."}, "cohesion": {"method": "The cell is parted between its two materials by 13 Å of vacuum, with a dipole correction, and relaxed. The change in the work of separation is the guest's energy on the faces less that in its lowest form at the interface (Rice and Wang's measure), so a positive one strengthens it and a negative one embrittles it. This is ideal brittle parting, with no plasticity, and it matters only as far as the guest gathers there. r²SCAN relaxed 6 of the potential's forms on the faces. The two materials stay joined at the cell's second interface.", "lab_check": "This sort missed its lab check, of the sign of a guest's effect on adhesion. With the guest in the lowest form that counted on either face, r²SCAN (in some cases r²SCAN+rVV10) had the right sign in 12 of 13 cases where it lowers a measured adhesion, and in 6 of 11 where it raises one (3 of 11 before we found values on oxides' faces unsound, and stopped counting them). With the guest kept on the wire's face those were 9 of 13 and 9 of 11. Most of the measurements are loose, and a bare face can be far more reactive than a real one.", "doubts": ["Some of these results are doubtful; see the notes after them."], "with_the_guest_on_the_face_of_the_wire": {"form": "in place of Sc, 0.4 Å beneath the outermost plane of the face of Al3Sc, though open to the vacuum", "r²SCAN": {"site_without_the_guest": {"neighbours": "9 Al at a mean 2.88 Å"}, "guest_to_neighbours_A": {"Al": [2.64, 2.64, 2.64, 2.84, 2.85, 2.85, 2.85, 2.86, 2.86]}, "largest_move_of_the_host_A": 0.13, "guest_Bader_charge_e": -0.68, "guest_Hirshfeld_moment_muB": 0.0, "change_in_work_function_eV": -0.01, "segregation_energy_eV": -0.69}, "PBEsol": {"guest_Hirshfeld_moment_muB": 0.0}, "RPBE": {"guest_Hirshfeld_moment_muB": 0.0}, "change_in_work_of_separation_eV_per_guest": {"r²SCAN": 0.84, "PBEsol": 0.8, "RPBE": 0.73}, "at_this_coverage": {"r²SCAN": {"J_m2": 0.12, "percent_of_the_clean_work": 4.8}}, "agreement": "The methods agree on the sign. In r²SCAN, PBEsol and RPBE it raises the work of separation of the interface. They span 0.11 eV, or 13% of the largest."}, "with_the_guest_on_the_face_of_the_other_material": {"form": "1.7 Å beyond the outermost plane of the face of SiC, with one Sc site left empty on the other face", "r²SCAN": {"site_without_the_guest": {"neighbours": "9 Al at a mean 2.88 Å"}, "guest_to_neighbours_A": {"Si": [2.43, 2.43, 2.43], "C": [2.98, 2.98, 2.98]}, "largest_move_of_the_host_A": 0.16, "guest_Bader_charge_e": -0.09, "guest_Hirshfeld_moment_muB": 0.46, "change_in_work_function_eV": -0.27, "segregation_energy_eV": 0.42}, "PBEsol": {"guest_Hirshfeld_moment_muB": 0.43}, "RPBE": {"guest_Hirshfeld_moment_muB": 0.43}, "change_in_work_of_separation_eV_per_guest": {"r²SCAN": 1.95, "PBEsol": 1.66, "RPBE": 1.44}, "at_this_coverage": {"r²SCAN": {"J_m2": 0.27, "percent_of_the_clean_work": 11.1}}, "agreement": "The methods agree on the sign. In r²SCAN, PBEsol and RPBE it raises the work of this parting, which isn't the easiest. They span 0.51 eV, or 26% of the largest."}, "notes_on_the_results": {"doubts": ["In r²SCAN, PBEsol and RPBE, on the faces, the cell without the guest is magnetic, and the guest can change its moments.", "The clean Al3Sc parts more easily within itself, so this isn't where the joint would break, and its own atoms may also gain by staying on the other face."]}}, "structure": {"about": "The lowest form at the interface, relaxed in r²SCAN, in Å, from the guest outwards. The interface is normal to z.", "cell": [[11.558, 0.0, 0.0], [-5.779, 10.01, 0.0], [-5.779, 3.337, 24.418]], "atoms": "Cu 0.00 0.00 0.00; Si 0.00 0.00 2.42; Al 1.22 2.42 -0.01; Al 1.47 -2.28 -0.01; Al -2.72 -0.15 -0.01; Al 1.43 -0.77 -2.29; Al -0.07 1.63 -2.28; Al -1.39 -0.87 -2.28; Al 2.85 0.14 0.03; Al -1.32 -2.55 0.03; Al -1.57 2.41 0.03; C 1.33 1.27 3.10; C 0.42 -1.79 3.10; C -1.77 0.52 3.11; Si 3.09 0.72 2.47; Si -0.93 -3.04 2.47; Si -2.17 2.32 2.47; Si 2.18 -2.33 2.46; Si 0.92 3.06 2.46; Si -3.12 -0.73 2.46; Sc 2.87 1.73 -2.37; Sc 0.05 -3.36 -2.37; Sc -2.95 1.63 -2.37; C 3.52 -1.07 3.12; C -0.84 3.58 3.12; C -2.69 -2.52 3.12; Al 2.89 -3.28 -2.29; Al 1.38 4.15 -2.29; Al -4.30 -0.87 -2.29; Al 4.35 -0.79 -2.28; Al 4.37 -2.37 0.02; Al -1.51 4.16 -2.28; Al 1.43 0.84 -4.70; Al -2.87 -3.38 -2.28; Al -0.15 4.98 0.02; Al 0.00 -1.67 -4.70; Al -1.46 0.83 -4.70; Al -4.26 -2.61 0.02; Al -4.39 2.52 0.01; Si 1.32 1.28 4.99; Si 0.44 -1.79 4.99; Si -1.78 0.51 4.99; Sc 2.79 4.87 0.11; Sc 2.81 -4.86 0.11; Sc -5.63 -0.01 0.11; Sc 2.89 -1.65 -4.68; Sc -0.03 3.34 -4.68; Sc -2.89 -1.69 -4.68; C -3.99 2.82 3.08; C 2.68 -4.14 3.01; C 2.24 4.40 3.01; C -4.94 -0.26 3.01; C 1.77 -0.51 5.61; C -0.45 1.79 5.61; C -1.33 -1.28 5.61; Si 5.25 -1.59 2.45; Si -5.34 1.57 2.46; Si 3.53 -1.04 5.00; Si -0.87 3.58 5.00; Si -2.68 -2.54 5.00; Al -5.79 1.65 -2.31; Al 2.86 3.34 -4.71; Al -4.33 4.18 -2.31; Al 1.45 -4.16 -4.71; Al 4.33 0.84 -4.71; Al -4.34 0.82 -4.71; Al -1.45 -4.18 -4.71; Al -2.91 3.34 -4.71; C 2.66 2.58 5.58; C 0.90 -3.60 5.58; C -3.57 1.02 5.58; Si -4.48 4.60 2.46; Si 4.52 -4.66 2.45; Si 2.68 -4.13 4.96; Si -4.00 2.82 4.98; Si 2.23 4.39 4.96; Si -4.92 -0.26 4.96; Sc 5.77 -3.34 -2.35; Sc -0.01 0.00 -7.08; C 5.77 -3.34 3.10; C -2.67 4.09 5.58; C 3.99 -2.84 5.58; C 0.45 4.88 5.58; C -4.46 -2.04 5.58; Al -5.79 4.96 0.01; Al 4.32 -4.16 -4.71; Al -7.20 2.52 0.00; Al 1.43 -2.50 -7.08; Al 1.44 2.49 -7.08; Al 5.78 -1.67 -4.71; Al -2.89 0.01 -7.08; Al 2.89 -0.02 -7.09; Al -1.47 -2.50 -7.09; Al -1.44 2.52 -7.09; Si 1.77 -0.51 7.50; Si -0.45 1.79 7.50; Si -1.33 -1.28 7.50; C -7.12 2.04 3.08; C 0.00 0.00 8.12; Sc -5.79 3.34 -4.66; Si 5.77 -3.34 4.99; Si 2.65 2.58 7.48; Si 0.90 -3.59 7.48; Si -3.57 1.01 7.48; C -6.24 5.14 3.08; Al 4.34 2.49 -7.07; Al -0.02 -5.01 -7.07; Al 4.33 -2.50 -7.08; Al -4.34 2.52 -7.07; Al -7.25 4.18 -2.31; C 2.22 -2.29 8.09; C 0.87 3.07 8.09; C -3.10 -0.78 8.09; C 3.10 0.79 8.09; C -0.87 -3.08 8.09; C -2.24 2.29 8.09; C -5.78 3.34 5.59; C -6.69 0.26 5.58; Si 7.55 -3.75 2.45; Si -7.54 3.83 2.46; Si -7.13 2.06 4.98; Si 4.00 -2.82 7.48; Si 0.44 4.88 7.48; Si -4.45 -2.05 7.48; Si -2.67 4.11 7.49; Sc 2.88 -4.99 -7.11; Sc 5.79 -0.01 -7.11; Si -6.22 5.14 4.98; Al 7.21 -4.18 -4.71; Al 1.46 -0.88 -9.42; Al 0.02 1.71 -9.42; Al -1.50 -0.83 -9.42; C 5.33 -1.53 8.07; C -1.35 5.39 8.07; C -4.00 -3.86 8.07; C -5.34 1.54 8.11; Si 0.00 0.00 10.03; Si -6.67 0.26 7.49; Si -5.78 3.34 7.49; Sc 2.93 1.59 -9.48; Sc -0.10 -3.34 -9.49; Sc -2.85 1.75 -9.49; C -4.46 4.62 8.11; Al 5.77 -5.01 -7.08; Al 7.22 -2.50 -7.08; Al 2.85 -3.32 -9.49; Al 4.35 -0.88 -9.49; Si 2.24 -2.29 9.98; Si 0.85 3.09 9.98; Si -3.11 -0.80 9.98; Si 3.14 0.75 9.99; Si -0.93 -3.09 9.99; Si -2.22 2.35 9.99; C 1.29 1.30 10.67; C 0.48 -1.77 10.67; C -1.78 0.47 10.67; Al 1.41 -5.79 -9.43; C 3.59 -1.01 10.56; C -0.93 3.62 10.56; C -2.68 -2.61 10.56; Al 5.83 1.67 -9.43; C -8.00 5.66 5.58; Si -1.34 5.43 9.97; Si -5.31 1.53 10.02; Sc 5.77 -3.34 -9.46; C -4.84 -0.28 10.56; C -7.56 3.85 8.11; C -3.99 2.87 10.67; Si -6.19 -1.56 9.97; Al 1.44 0.63 -11.74; Al -0.18 -1.56 -11.74; Al -1.27 0.94 -11.74; Si -4.45 4.66 10.02; Al 4.36 -5.80 -9.49; Al 7.25 -0.82 -9.49; Sc 8.65 -5.01 -7.11; Sc 2.81 -1.71 -11.84; Sc 0.07 3.29 -11.84; Sc -2.89 -1.58 -11.84; Si -8.01 5.64 7.49; C 5.77 -3.34 10.49; C -3.13 5.97 10.56; Al 2.92 3.06 -11.86; Al 1.18 -4.06 -11.86; Al -4.12 1.01 -11.86; Al 4.59 0.68 -11.83; C -7.09 2.01 10.67; Si -7.59 3.83 10.02; Al 4.29 -4.01 -11.85; Al 8.61 -3.32 -9.48; Al 7.22 -5.87 -9.49; Al 5.93 -1.71 -11.85; C -6.28 5.13 10.67; Sc -5.78 3.34 -11.73; Al 2.88 -6.37 -11.83; Al 7.10 -4.28 -11.85; C -9.39 4.32 10.56; Al 10.08 -5.88 -9.43; Si -9.82 6.14 9.97; Al 9.85 -4.32 -11.83"}, "run_times": ["relaxations with the learned potential PET-MAD, which propose the guest's sites, 3 runs (108 to 200 atoms): 149 to 333 s each on 16 vCPUs (AMD EPYC).", "r²SCAN relaxation, 8 runs (108 to 200 atoms): 72 to 1,233 s each on 8 vCPUs (AMD EPYC, AMD EPYC 9755, Intel Xeon).", "r²SCAN single point, with a search for lower electronic states, in the DFT code, 2 runs (108 atoms): 221 to 531 s each on 8 vCPUs (AMD EPYC, Intel Xeon).", "PBEsol stresses of the perfect crystal, for its lattice, in the DFT code (4 atoms): 5 s on 16 vCPUs (AMD EPYC).", "PBEsol single point, with a search for lower electronic states, in the DFT code, 2 runs (108 atoms): 74 to 154 s each on 8 vCPUs (AMD EPYC, Intel Xeon).", "RPBE stresses of the perfect crystal, for its lattice, in the DFT code (4 atoms): 5 s on 16 vCPUs (AMD EPYC).", "RPBE single point, with a search for lower electronic states, in the DFT code, 2 runs (108 atoms): 76 to 138 s each on 8 vCPUs (AMD EPYC).", "r²SCAN single point, with a search for lower electronic states, in the DFT code, 5 runs (200 atoms): 389 to 764 s each on 16 vCPUs (AMD EPYC, AMD EPYC 9755, Intel Xeon).", "PBEsol single point, with a search for lower electronic states, in the DFT code, 2 runs (200 atoms): 270 to 415 s each on 16 vCPUs (AMD EPYC 9755, Intel Xeon).", "RPBE single point, with a search for lower electronic states, in the DFT code, 2 runs (200 atoms): 212 to 301 s each on 16 vCPUs (Intel Xeon, Intel Xeon 6975P-C).", "r²SCAN relaxation, 5 runs (200 atoms): 269 to 917 s each on 16 vCPUs (AMD EPYC, Intel Xeon 6975P-C).", "r²SCAN relaxation, 6 runs (200 atoms): 19 to 34 s each on one H100.", "r²SCAN single point, with a search for lower electronic states, in the DFT code (200 atoms): 1,124 s on 32 vCPUs (Intel Xeon).", "r²SCAN single point, with a search for lower electronic states, in the DFT code, 5 runs (200 atoms): 32 to 45 s each on one H100.", "PBEsol single point, with a search for lower electronic states, in the DFT code, 3 runs (200 atoms): 25 to 29 s each on one H100.", "RPBE single point, with a search for lower electronic states, in the DFT code, 3 runs (200 atoms): 22 to 49 s each on one H100."]}